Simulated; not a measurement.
{"formula": "NiAuGa", "space_group": "C2/m", "property": "relaxed structure and formation energy", "method": {"name": "r²SCAN", "program": "dft", "known_error": "On alloys and other crystals with few anions or none in our tests, it missed measured formation enthalpies by 0.05 eV per atom and volumes by 1.5% on average. Its competing phases and elements may have used any of our builds. Put on one zero, their energies agreed within 0.13 meV per atom in nine of ten, but about one magnetic run in fifty ended in another state."}, "notes": ["A learned potential took the relaxation's first steps, and DFT finished it. No distortion of lower symmetry was looked for, except any that an order of spins or orbitals brings, so the crystal may be unstable against one.", "The values with spin–orbit coupling rest on a further run, with no atom moved. All the others leave it out.", "The hull is built from a list of measured and predicted phases of these elements, in the same method. Most of those were relaxed by a learned potential and then loosely by DFT, which in a few left the potential's cell as it was.", "In our tests the cohesive energies of 22 transition metals missed by 0.4 eV per atom on average, and a compound carries its elements' errors in proportion.", "The states at the Fermi level are averaged over about 0.1 eV.", "The formation energy is relative to ferromagnetic fcc Ni, fcc Au and α-Ga.", "Our list of phases has no other structure of this formula, so none was compared."], "values": {"formation_energy_eV_per_atom": -0.217, "energy_above_hull_meV_per_atom": 51, "cohesive_energy_eV_per_atom": 3.85, "band_gap_eV": 0.0, "states_at_fermi_level_per_eV_per_atom": 0.33, "unenhanced_sommerfeld_coefficient_mJ_per_K2_per_mol_of_atoms": 0.79, "density_g_per_cm3": 12.43, "volume_Å3_per_atom": 14.49, "magnetic_order": "none", "formation_energy_with_spin_orbit_eV_per_atom": -0.224, "band_gap_with_spin_orbit_eV": 0.0, "states_at_fermi_level_with_spin_orbit_per_eV_per_atom": 0.33, "dimensions_of_bonding": 3, "is_polar": false, "nearest_neighbours_Å": {"Ni–Ga": 2.43, "Au–Ga": 2.6}, "neighbours": {"Ni": "4 Ga (2 at 2.43 and 2 at 2.44 Å), 4 Ni (1 at 2.65, 2 at 2.66 and 1 at 2.69 Å) and 4 Au (2 at 2.78 and 2 at 2.79 Å) [cuboctahedron]", "Au": "5 Ga at 2.60 to 2.72 Å, 4 Ni (2 at 2.78 and 2 at 2.79 Å) and 1 Au at 2.91 Å", "Ga": "4 Ni (2 at 2.43 and 2 at 2.44 Å) and 5 Au at 2.60 to 2.72 Å"}, "shortest_distances_of_other_pairs_Å": {"Ga–Ga": 3.69}, "lowest_mixture_of_other_formulas": [{"formula": "NiGa", "space_group": "P6/mmm", "share_of_atoms": 0.667, "formation_energy_eV_per_atom": -0.402, "structure_is_by_analogy": true}, {"formula": "Au", "share_of_atoms": 0.333}], "energy_above_that_mixture_meV_per_atom": 51}, "structure": {"cell": {"a": 5.318, "b": 5.34, "c": 6.151, "beta": 95.45}, "sites": [["Ni", "4g", 0, 0.2486, 0], ["Au", "4i", 0.2854, 0, 0.3346], ["Ga", "4i", 0.2224, 0, 0.7487]], "relaxed_in": "r²SCAN", "before_relaxation": {"source": "a calculated one from the Alexandria database", "space_group": "C2/m", "cell": {"a": 5.382, "b": 5.397, "c": 6.248, "beta": 95.36}, "sites": [["Ni", "4g", 0, 0.2487, 0], ["Au", "4i", 0.2848, 0, 0.3356], ["Ga", "4i", 0.2226, 0, 0.7485]]}}, "notes_on_the_results": {"notes": ["The NiGa in the mixture lies 41 meV per atom below a measured form, which is in space group Pm-3m (COD 1523760).", "No lower state came from starting with parallel spins."]}, "run_times": {"relaxation_and_ground_state": ["The learned potential PET-OMat, first guess at the structure, which DFT may not use (6 atoms): 8 s on 4 vCPUs (Intel Xeon).", "r²SCAN single point, 5 runs (6 atoms): from 10 s (108 k-points, spin-polarised) to 26 s (1,014 k-points) on 4 vCPUs (AMD EPYC), summing to 85 s.", "r²SCAN relaxation (6 atoms, 486 k-points, 6 steps): 11 s on 16 vCPUs (AMD EPYC).", "r²SCAN single point with band energies (6 atoms, 480 k-points, bands at 649 k-points): 17 s on 16 vCPUs (AMD EPYC).", "r²SCAN single point with density of states (6 atoms, 216 k-points, 1,728-point k-mesh for the density of states): 10 s on 16 vCPUs (AMD EPYC).", "r²SCAN+SOC single point with density of states (6 atoms, 216 k-points, 1,728-point k-mesh for the density of states): 29 s on 16 vCPUs (AMD EPYC).", "Together these used 24 vCPU-minutes."]}}